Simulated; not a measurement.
{"formula": "Ba8Rh2N", "space_group": "C2/m", "property": "Bader charges", "method": {"name": "r²SCAN+rVV10, with Bader's analysis of the density", "program": "our DFT code", "known_error": "In our tests on over 100 crystals, our DFT code's and VASP's mean charges of an element differed by 0.01 e in the median, and by about 0.3 e at most, in perchlorates, where our DFT code's match a calculation with all the electrons."}, "notes": ["Sites are numbered by element in the order of the structure's list, and are given only where an element's atoms differ by 0.05 e or more.", "A Bader charge is not an oxidation state: in a salt it's usually smaller, and in an alloy it also counts how the atoms share the space.", "Our own script averages the atoms' charges, and gives any maximum of the density on a bond between two like atoms of a non-metal or metalloid to those atoms.", "Electrons between the atoms, as in an electride, count as an atom's unless the density has a maximum there."], "caution": "The crystal's structure or ground state is in some doubt; see the notes after the results.", "structure": {"cell": {"a": 12.566, "b": 9.913, "c": 7.465, "beta": 101.93}, "sites": [["Ba", "4i", 0.1568, 0, 0.2875], ["Ba", "4i", 0.4291, 0, 0.7312], ["Ba", "8j", 0.1235, 0.1832, 0.8371], ["Rh", "4i", 0.3248, 0, 0.0443], ["N", "2a", 0, 0, 0]], "relaxed_in": "r²SCAN+rVV10", "starting_structure": "a calculated one from the Alexandria database"}, "values": {"mean_charges_e": {"Ba": 0.72, "Rh": -1.98, "N": -1.82}, "charges_of_unlike_sites_e": {"Ba1": 0.66, "Ba2": 0.59, "Ba3": 0.82}, "mean_basin_volumes_Å3": {"Ba": 43.4, "Rh": 43.8, "N": 19.9}}, "ground_state": {"method": "r²SCAN+rVV10", "program": "our DFT code", "energy_above_hull_meV_per_atom": 57, "magnetic_order": "ferromagnetic", "kind_of_order_is_decided_in_this_method": false}, "notes_on_the_results": {"notes": ["The remaining notes are on the crystal's structure and ground state.", "The magnetic order is undecided, since no order with opposed spins was tried. DFT often gives a metal weak moments that the real one lacks, so this one's may not be real."]}, "run_times": {"this_property": ["Our DFT code, r²SCAN+rVV10 single point with Bader charges (11 atoms, 216 k-points, spin-polarised): 3.4 min on 16 vCPUs (Intel Xeon)."]}}